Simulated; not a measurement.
{"formula": "KCrSn2Br8", "space_group": "P-1", "property": "magnetic ground state among collinear orders", "method": {"name": "r²SCAN+U+rVV10 (U = 1 eV on Cr)", "program": "dft", "known_error": "On oxides and halides with a U in our tests, it told rightly whether a magnet has a net moment or is an antiferromagnet in 158 of 184, missed measured ordered moments by 0.3 μB on average, and gave an order to 10 of 11 that really have none. Its competing phases and elements may have used any of our builds. Put on one zero, their energies agreed within 0.13 meV per atom in nine of ten, but about one magnetic run in fifty ended in another state."}, "notes": ["The moments are spins alone, and a site's is that within a sphere whose radius is about 0.4 of its atom's shortest bond.", "A label such as Br4 counts that element's sites, in the structure's order.", "The values with spin–orbit coupling rest on a further run, with no atom moved and the spins started along c. All the others leave it out.", "In our tests on five chlorides and bromides, the gap in r²SCAN with a U was up to 1.5 eV too narrow."], "caution": "Some of these results are doubtful; see the notes after them.", "values": {"magnetic_order": "ferromagnetic", "kind_of_order_is_decided_in_this_method": false, "net_moment_μB_per_formula_unit": 3.0, "magnetisation_T": 0.093, "site_moments_μB": {"Cr": 2.89, "Br4": -0.03}, "with_spin_orbit": {"sizes_of_spin_moments_μB": {"Cr": 2.9}, "net_spin_moment_μB_per_formula_unit": 3.0}, "without_it_on_the_same_k_points": {"sizes_of_spin_moments_μB": {"Cr": 2.89}, "net_spin_moment_μB_per_formula_unit": 3.0}, "list_of_orders": [{"order": "spins opposed in none of the Cr–Cr pairs at 6.88 Å, none at 6.92 Å and all at 8.50 Å", "energy_meV_per_magnetic_atom": -0.1}, {"order": "parallel spins", "energy_meV_per_magnetic_atom": 0}, {"order": "spins opposed in none of the Cr–Cr pairs at 6.88 Å, all at 6.92 Å and none at 8.50 Å", "energy_meV_per_magnetic_atom": 0.2}, {"order": "spins opposed in none of the Cr–Cr pairs at 6.88 Å, all at 6.92 Å and all at 8.50 Å", "energy_meV_per_magnetic_atom": 0.3}, {"order": "spins opposed in all of the Cr–Cr pairs at 6.88 Å, all at 6.92 Å and none at 8.50 Å", "energy_meV_per_magnetic_atom": 0.4}]}, "structure": {"cell": {"a": 6.917, "b": 6.878, "c": 8.496, "alpha": 89.8, "beta": 109.22, "gamma": 99.6}, "sites": [["K", "1a", 0, 0, 0], ["Cr", "1b", 0, 0, 0.5], ["Sn", "2i", 0.6551, 0.5451, 0.2729], ["Br", "2i", 0.1043, 0.7126, 0.3895], ["Br", "2i", 0.2218, 0.2239, 0.3674], ["Br", "2i", 0.2536, 0.5487, 1.0068], ["Br", "2i", 0.3151, 0.04, 0.7681]], "relaxed_in": "r²SCAN+U+rVV10 (U = 1 eV on Cr)", "starting_structure": "a calculated one from the Alexandria database"}, "ground_state": {"method": "r²SCAN+U+rVV10", "program": "dft", "energy_above_hull_meV_per_atom": 48}, "notes_on_the_results": {"notes": ["By their coarse meshes of k-points, the list's energies can be several meV off.", "The lowest orders that were compared lie within 1 meV per magnetic atom of each other, so in this method the crystal would order only below about 10 K, if at all, unless other pairs of spins couple more strongly.", "The crystal's relaxation moved far from the starting structure.", "The crystal's strongest bonds, judged by their lengths, formed layers before its relaxation, and now form a three-dimensional network.", "The magnetic order is undecided, since the lowest states are too close to rank with confidence. One of them has opposed spins and no net moment, and the values are for another.", "No state is clearly lower than this one, of those found from 13 collinear starts. The list's distances and energies, per Cr, are from rougher runs with fewer k-points, on the structure relaxed from parallel spins. With the full k-points, and relaxed only where that promised a gain, the best other state lies 0.1 meV per Cr lower. That is so slight that parallel spins are shown by convention. The gap depends on the order: in r²SCAN+U+rVV10 and on the same k-points, another state, with opposed spins and no net moment, has a gap that is 0.11 eV wider. In the rougher runs, an opposed order at −0.1 meV per Cr has a gap in r²SCAN+U+rVV10 that is 0.16 eV wider than parallel spins'. The list leaves out further states, from +0.7 up."]}}